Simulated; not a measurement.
{"formula": "Tl4VSe4", "space_group": "I-42m", "property": "magnetic ground state among collinear orders", "method": {"name": "r²SCAN+rVV10", "program": "dft", "known_error": "On metals of V to Ni other than oxides and halides in our tests, it told rightly whether a magnet has a net moment or is an antiferromagnet in 82 of 96, made strong magnets' net moments 14% too large on average, and gave moments to 13 of 22 that have no magnetic order. Its competing phases and elements may have used any of our builds. Put on one zero, their energies agreed within 0.13 meV per atom in nine of ten, but about one magnetic run in fifty ended in another state."}, "notes": ["The moments are spins alone, and a site's is that within a sphere whose radius is about 0.4 of its atom's shortest bond.", "The values with spin–orbit coupling rest on a further run, with no atom moved and the spins started along c. All the others leave it out.", "The polarisation is averaged over about 0.1 eV.", "r²SCAN+rVV10 can give a metal moments that are too large, or that the real one lacks, and can choose the wrong order."], "caution": "Some of these results are doubtful; see the notes after them.", "values": {"magnetic_order": "ferromagnetic", "kind_of_order_is_decided_in_this_method": true, "net_moment_μB_per_formula_unit": 1.0, "magnetisation_T": 0.038, "site_moments_μB": {"V": 1.2, "Se": -0.06}, "spin_polarisation_at_fermi_level_percent": 100, "whole_band_gap_of_the_insulating_spin_eV": 1.8, "with_spin_orbit": {"sizes_of_spin_moments_μB": {"V": 1.21}, "net_spin_moment_μB_per_formula_unit": 1.0}, "without_it_on_the_same_k_points": {"sizes_of_spin_moments_μB": {"V": 1.2}, "net_spin_moment_μB_per_formula_unit": 1.0}, "list_of_orders": [{"order": "parallel spins", "energy_meV_per_magnetic_atom": 0}, {"order": "spins opposed in all of the V–V pairs at 7.54 Å", "energy_meV_per_magnetic_atom": 8.3}, {"order": "spins opposed in 1/4 of the V–V pairs at 7.54 Å", "energy_meV_per_magnetic_atom": 17.2}, {"order": "spins opposed in half of the V–V pairs at 7.54 Å", "energy_meV_per_magnetic_atom": 39}]}, "structure": {"cell": {"a": 7.594, "c": 10.589}, "sites": [["Tl", "4c", 0, 0.5, 0], ["Tl", "4e", 0, 0, 0.3395], ["V", "2a", 0, 0, 0], ["Se", "8i", 0.1793, 0.1793, 0.1282]], "relaxed_in": "r²SCAN+rVV10", "starting_structure": "a calculated one from the Alexandria database"}, "ground_state": {"method": "r²SCAN+rVV10", "program": "dft", "energy_above_hull_meV_per_atom": 105}, "notes_on_the_results": {"notes": ["By their coarse meshes of k-points, the list's energies can be several meV off.", "The crystal's strongest bonds, judged by their lengths, formed layers before its relaxation, and now form a three-dimensional network.", "This is the lowest state found from five collinear starts. The list's distances and energies, per V, are from rougher runs with fewer k-points, on the structure relaxed from parallel spins. With the full k-points, and relaxed only where that promised a gain, the best other state lies 4.5 meV per V higher. The list leaves out the state without moments, which lies at +482.", "The V ions lie on a symmetry axis and, by a rough count from the net moment, may have their d level partly filled, and no run started from a Jahn–Teller distortion that alternates from ion to ion. So r²SCAN+rVV10 could have missed a gap that needs such a distortion, or an order of the orbitals or charges.", "It is a half-metal, with its gap in the minority spin."]}}